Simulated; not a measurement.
{"formula": "Zn4GaAl", "space_group": "Pmmm", "property": "Bader charges", "method": {"name": "r²SCAN, with Bader's analysis of the density", "program": "our DFT code", "known_error": "In our tests on over 100 crystals, our DFT code's and VASP's mean charges of an element differed by 0.01 e in the median, and by about 0.3 e at most, in perchlorates, where our DFT code's match a calculation with all the electrons."}, "notes": ["Sites are numbered by element in the order of the structure's list, and are given only where an element's atoms differ by 0.05 e or more.", "A Bader charge is not an oxidation state: in a salt it's usually smaller, and in an alloy it also counts how the atoms share the space.", "Our own script averages the atoms' charges, and gives any maximum of the density on a bond between two like atoms of a non-metal or metalloid to those atoms.", "Electrons between the atoms, as in an electride, count as an atom's unless the density has a maximum there."], "structure": {"cell": {"a": 2.874, "b": 3.912, "c": 8.104}, "sites": [["Zn", "2q", 0, 0, 0.3339], ["Zn", "2t", 0.5, 0.5, 0.1684], ["Ga", "1a", 0, 0, 0], ["Al", "1h", 0.5, 0.5, 0.5]], "relaxed_in": "r²SCAN", "starting_structure": "a calculated one from the Alexandria database"}, "values": {"mean_charges_e": {"Zn": -0.13, "Ga": -0.1, "Al": 0.64}, "charges_of_unlike_sites_e": {"Zn1": -0.22, "Zn2": -0.05}, "mean_basin_volumes_Å3": {"Zn": 15.3, "Ga": 16.6, "Al": 13.2}}, "ground_state": {"method": "r²SCAN", "program": "our DFT code", "energy_above_hull_meV_per_atom": 54, "magnetic_order": "none"}, "run_times": {"this_property": ["Our DFT code, r²SCAN single point with Bader charges (6 atoms, 980 k-points): 18 s on 4 vCPUs (AMD EPYC)."]}}